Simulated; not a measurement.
{"formula": "Al2Se3", "space_group": "Cc", "property": "point defect", "of": {"defect": "N on Se's site", "site": ["Se", "4a", 0.3628, 0.4112, 0.1152]}, "method": {"name": "r²SCAN supercell at one k-point, searched from several starting structures in PBEsol, corrected for its size, and set against HSE06's band edges", "program": "VASP 6.6.1, with our DFT code for the band edges and the permittivity, and pydefect 0.10.1 for the correction", "known_error": "Twenty-four acceptors' levels were 0.26 eV from measured ones on average, and mostly too deep, and localised holes were up to 0.8 eV too deep; formation energies were 0.5 eV off for Schottky and Frenkel pairs, nearly all in halides, and a like calculation of neutral oxygen vacancies was 0.8 eV off."}, "notes": ["Charges from +1 to −1 were calculated, in a supercell of 50 atoms whose images lie 10.2 Å apart. There, at one mean-value k-point, away from Γ, VASP relaxed twelve defect structures with PBEsol, and then, with r²SCAN, the best at each charge that the defect held. A relaxation stops, often at its first step in the second functional, once it is predicted to gain under 4 meV more in the first or 8 meV in the second, and that gain is counted. One that runs out of steps may have up to 50 meV left. The size correction (after Kumagai and Oba) uses a static permittivity of 7.2 to 10.3 by axis. Of three sites it is on the one that is lowest at a charge of −1, by 0.13 and 1.49 eV in PBEsol. Its other charges were started only there, and on another site its levels may differ.", "The remaining notes are on the crystal's structure and ground state.", "The gap in r²SCAN is typically 20 to 30% too narrow, by our tests."], "caution": "Some of these results are doubtful; see the notes after them.", "structure": {"cell": {"a": 11.824, "b": 6.78, "c": 7.392, "beta": 121.09}, "sites": [["Al", "4a", 0, 0.0657, 0], ["Al", "4a", 0.1589, 0.4035, 0.4879], ["Se", "4a", 0.0292, 0.4139, 0.1035], ["Se", "4a", 0.2021, 0.0889, 0.6288], ["Se", "4a", 0.3628, 0.4112, 0.1152]], "relaxed_in": "r²SCAN", "starting_structure": "a measured one from the Crystallography Open Database"}, "values": {"host_band_gap_eV": 2.89, "stable_charges": [0, -1], "further_charges_may_be_stable": true, "transition_levels": [{"charges": "0/-1", "above_valence_band_eV": 0.65, "below_conduction_band_eV": 2.24, "kind": "hole localised at the defect"}], "formation_energy_with_fermi_level_at_valence_band_top_eV": {"0": 1.61, "-1": 2.26}, "formation_energy_with_fermi_level_in_mid_gap_eV": 0.81, "growth_for_these_energies": {"favours_the_defect": "most", "chemical_potentials_from_elements_at_0_K_eV": {"N": -1.03, "Se": -0.19}, "in_equilibrium_with": ["N₂ gas at 1000 K and 1 bar", "solid AlN from the Materials Project"]}, "unpaired_electrons": {"0": 1, "-1": 0}, "capture_of_a_carrier": {"charge_before": 0, "captures": "electron", "zero_phonon_line_eV": 2.24, "relaxation_energy_eV": 0.52, "mean_phonon_energy_meV": 35, "huang_rhys_factor": 14.6, "classical_barrier_to_nonradiative_capture_eV": 1.43, "emission_peak_if_radiative_eV": 1.72, "emission_width_at_300_K_eV": 0.41}}, "ground_state": {"method": "r²SCAN", "program": "our DFT code", "energy_above_hull_meV_per_atom": 0, "magnetic_order": "none"}, "notes_on_the_results": {"notes": ["Aligned by the mean electrostatic potential, HSE06's valence-band top lies 0.35 eV below r²SCAN's, and its conduction-band bottom 0.03 eV above r²SCAN's, whose gap is 2.51 eV with the supercell's settings. Unless it is said below, a deep level stays put while those edges move, so its depth changes by that edge's shift.", "At the level (0/−1) the hole is localised on a pair of Se that were 3.79 Å apart. Its energy is taken from the orbital that it empties, in the distorted cell with that orbital filled, since r²SCAN would spread it out, and moves with the valence-band top from r²SCAN to HSE06. It isn't known whether the defect can turn positive, since no starting structure put a second hole into the first one's distortion.", "At a charge of −1, it has 3 Al at 1.83 Å, where Se had 3 Al at 2.44 Å, and lies 0.6 Å off the site. At a charge of 0 the defect has the localised hole. It is shared by two Se, which close from 3.79 to 3.29 Å and hold 45% and 39% of its orbital.", "At a charge of 0 the defect can capture an electron from the conduction-band bottom, which frees 2.24 eV. The atoms then move, by 4.7 amu^½ Å in mass-weighted distance, and give 0.52 eV to phonons, so the emission peaks at 1.72 eV. Of that relaxation, 0.11 eV is the correction for the cell's size, mostly for the ions' polarisation beyond it. The motion and its forces are only those within the cell. By the forces that set off that motion, the phonons' mean energy is 35 meV, and so the Huang–Rhys factor is 15. That makes the band 0.32 eV wide at half its height in the cold, and 0.41 eV at 300 K. The two states' parabolas cross 1.4 eV up, which is the classical barrier to capture without light. Any error in HSE06's gap passes into these energies. Stiff modes rule the phonons' mean energy, so the Huang–Rhys factor is a lower bound. In our tests in GaN, this method's emission peaks were 0.15 to 0.9 eV too low.", "N₂ is taken as no richer than at 1000 K and 1 bar, and all else is at 0 K. With the Fermi level less than 0.64 eV below the conduction-band bottom its energy is below zero, so it would form until it had pushed the Fermi level back.", "Only the nearest neighbours are listed, so longer bonds may be left out. HSE06 often makes so wide a gap too narrow, by a few tenths of an eV or, in the widest, by over 2 eV, so levels may lie further from one edge or both than is given, and one just inside the true gap may be missed. The edges' error also passes into the formation energies of charged states, and of those with a shallow or localised carrier."]}, "run_times": {"this_property": ["Our DFT code, r²SCAN single point (10 atoms, 36 k-points): 8 s on 4 vCPUs (AMD EPYC).", "Our DFT code, HSE06 single point with band energies (10 atoms, 36 k-points, bands at 5 k-points): 94 s on 16 vCPUs (AMD EPYC).", "Our DFT code, r²SCAN single point with band energies (10 atoms, 75 k-points, bands at 4 k-points): 13 s on 4 vCPUs (AMD EPYC).", "Our DFT code, r²SCAN DFPT Γ-point phonons, permittivity and Born charges with their ground state (10 atoms, 60 k-points, further k-points of its own for the field's response): 46 s on 16 vCPUs (AMD EPYC).", "pydefect, finite-size charge corrections, 18 runs: 2 to 4 s each on 4 vCPUs (AMD EPYC), summing to 46 s.", "Its runs, timed or not, include those on the perfect crystal, and any on an element, but not those behind its hull of competing phases."]}}